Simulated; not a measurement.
{"formula": "Co2Ni3Cu", "space_group": "P4/mmm", "property": "optical response and colour of a metal", "method": {"name": "r²SCAN", "program": "dft", "known_error": "In our tests on 21 metals, its reflectance near 633 nm missed the measured one by 4 percentage points in the median, but by 19 to 28 in copper, TiN and AuAl₂, and in an earlier test by 38 in VN."}, "notes": ["The spectrum is that of independent particles, without local fields or spin–orbit coupling. The free electrons' damping isn't calculated, but taken as 0.1 eV. The transitions between bands are smeared by 0.1 eV, and their lifetimes, which would smooth peaks and dips, are left out.", "A reflectance is a flat surface's at normal incidence, and the colour is that of its mirror reflection in daylight. They and ε are means over polarisations. The film is free-standing and has that mean ε, and the sunlight is AM1.5G. The sphere is far smaller than the wavelength, and a value for a range is a mean over photon energy.", "These are the figures of the magnetic order that is given, and can change much with that order. The plasma energy and colour can be far off if the moments are false.", "The lowest plasmon is taken as the first energy at which ε₁ rises through zero with an ε₂ under 2, or under 5 if that zero is sharp. The strongest peak of energy loss can lie far higher. Over 8 eV ε₁ often grazes zero, so the plasmon can be many eV wide, and another zero could have counted. Its energy hasn't been tested against measurement.", "The remaining notes are on the crystal's structure and ground state.", "r²SCAN puts the magnetic metals Cr, Fe and Co too low in energy beside many of their compounds, so one that has been made can seem unstable, most of all where that element is among its competing phases.", "r²SCAN can give a metal moments that are too large, or that the real one lacks, and can choose the wrong order."], "values": {"unscreened_plasma_energy_of_free_electrons_eV": 6.8, "least_unscreened_plasma_energy_over_polarisations_eV": 6.51, "polarisation_of_plasmon_and_onset": "none, as they are those of the mean ε", "lowest_plasmon_eV": 11.59, "interband_onset_eV": null, "reflectance_percent": {"450 nm": 63, "550 nm": 66, "633 nm": 69, "650 nm": 69}, "permittivity_at_633_nm": {"ε1": -14, "ε2": 23}, "interband_ε2": {"0.5 eV": 54, "0.75 eV": 44, "1 eV": 37, "1.25 eV": 36, "1.5 eV": 28, "2 eV": 21, "3 eV": 13, "5 eV": 4.1}, "plasmonic_quality_−ε1/ε2_at_633_nm": 0.61, "colour_CIELAB": {"L*": 85, "a*": 1, "b*": 3, "C*": 3}, "sunlight_absorbed_by_an_opaque_piece_percent": 28, "daylight_through_a_10_nm_film_percent": 21, "width_of_hyperbolic_range_eV": 0.0, "absorption_of_a_small_sphere_in_water_um2_per_um3": {"400 to 700 nm": 14, "700 to 1350 nm": 3.5}, "mean_interband_ε2_from_800_to_2500_nm": 39}, "structure": {"cell": {"a": 2.462, "c": 10.606}, "sites": [["Co", "2g", 0, 0, 0.1678], ["Ni", "1c", 0.5, 0.5, 0], ["Ni", "2h", 0.5, 0.5, 0.3295], ["Cu", "1b", 0, 0, 0.5]], "relaxed_in": "r²SCAN", "starting_structure": "a calculated one from the Alexandria database"}, "ground_state": {"method": "r²SCAN", "program": "dft", "energy_above_hull_meV_per_atom": 30, "magnetic_order": "ferromagnetic"}, "notes_on_the_results": {"notes": ["The free electrons' plasma energy is 6.80 eV (6.9 across c and 6.5 along c). The mean ε₁ first rises through zero at 6.01 eV, but with an ε₂ of 4.7 that is too damped to count as a plasmon. With such a loss a zero counts only if its width is under a fifth of its energy, and this one's width is 3.76 eV. The lowest zero that is sharp, or has little loss, is the plasmon at 11.59 eV.", "Up to 8 eV, the mean ε₂ of the transitions between bands has a local peak of 6.4 at 6.5 eV. It is already over 1 at 0.3 eV, the lowest energy that is looked at, so no onset is given. A clear window, in which it stays under 1 just above the plasmon, is looked for only where the plasmon lies under 5 eV.", "Between 0.5 and 5 eV, a small sphere of it in water absorbs with its most prominent peak at 4.88 eV, where its cross-section for each volume is 116 μm² per μm³ and ε is −2.4 + 4.2i. The sphere's plasmon needs ε₁ near −3.5 and a small ε₂.", "From 5.97 eV to 6.23 eV, ε₁ is negative for one polarisation and positive for another. But to count as hyperbolic it has to be larger in size than ε₂ in both, and no such range is 0.05 eV wide. Within that stretch it comes nearest at 6.06 eV, where ε is 0.34 + 4.9i across c and −0.32 + 4.9i along c."]}, "run_times": {"this_property": ["r²SCAN single point with independent-particle optics (6 atoms, 1,568 k-points, 784-point k-mesh for the optics, 106 bands, k·p interpolation between the k-points, spin-polarised): 4.1 min on 4 vCPUs (AMD EPYC)."]}}